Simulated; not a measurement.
{"material": "amorphous Hf₀.₈Si₀.₂O₂ on InGaAs₂", "family": "amorphous insulators on silicon, germanium and other cubic channels", "design": {"channel": "InGaAs2", "host": "Hf", "guest": "Si", "share": 0.2, "nitrogen": 0}, "what": "one periodic stack of amorphous Hf₀.₈Si₀.₂O₂ and InGaAs₂(001), with two interfaces", "formula": "Ga24Hf36In24As40O102Si9", "method": "A stack is periodic, with two abrupt interfaces on InGaAs₂(001), and has no native oxide, interlayer, hydrogen or fixed charge. Both of the channel's faces end in Ga and In. The insulator has just enough extra anions to take the electrons of the faces' cut bonds. The channel is an unstrained, ordered cell of eight atoms, and not a random alloy. The insulator was melted and quenched between the faces by the learned potential PET-MAD, with every mass set to 25 u, under restraints that keep the channel whole, its back bonds free of anions, the anions apart and the film unpolarised. Then r²SCAN relaxed it for up to about eight steps at one k-point, with the channel's inner planes held, and lined up the two sides by the potentials at their atoms. The insulator's edges are medians over 6 cells of the glass alone, which PET-MAD quenched and r²SCAN relaxed. They are from PBE0 with 1/ε∞ of exact exchange, in one snapshot of PET-MAD's zero-point and 300 K vibrations. The channel's edges are HSE06's at r²SCAN's lattice, with the valence edge raised as spin–orbit coupling raises r²SCAN's. The code is our DFT code, but for the channel's lattice and spin–orbit shift and the glass's ε∞, which are VASP's.", "check_against_measurements": {"summary": "This method failed its check, against internal photoemission from one group on 12 channels and photoemission from seven groups on silicon. Between channels, a change in the insulator's conduction edge over the channel's valence edge was 0.68 eV off (root mean square), where 0.5 was allowed and predicting no change gives 0.70. A change of insulator was 0.69 eV off for electrons, against 0.64, and 0.87 for holes, against 0.92. Without silica, both were about twice as far off as predicting no change. Against internal photoemission, the conduction edges of insulators other than silica lay 0.5 eV too low on silicon, on average, and 0.5 eV too high on germanium. Barriers for holes were 0.7 eV too high on average, and Al₂O₃'s and HfO₂'s on silicon 0.9 to 2.3 eV too high. Nine of the alloy channels weren't compared, SiGe among them. The channel's gap, which the barrier for electrons subtracts, is unchecked, as are the density, the permittivity and the bonds.", "properties": {}}, "caveats": ["The potential feels no long-range field, and it sets where the ions near the interface end up, and so the interface's dipole. Melting eight pairs again in r²SCAN moved their mean barriers by up to 0.7 eV, and the standard errors leave that out.", "A stack has a gap if r²SCAN gives it over 0.3 eV at its one k-point. The others are averaged in, and the mean is unsound if they are the majority.", "By our own rule, a cell is partly crystallised if its cations' strongest Bragg peak is over half a perfect crystal's. Glassy ones have 0.15 to 0.4 of it, and some lie between.", "The hybrid's gaps of these glasses can miss those of real films by about 2 eV either way. Silica's is 9.9 eV against a measured 8.9 (Afanas'ev and Stesmans, 2000)."], "against_photoemission": "This very pair wasn't compared. In the check's HfO₂ on InGaAs₂, the insulator's conduction edge over the channel's valence edge is within 0.1 eV of one group's measured value, and the barrier for holes is 0.55 eV above what follows from that group's gap of the insulator. This design may miss by another amount.", "this_stack": {"electron_barrier_ev": 3.032, "hole_barrier_ev": 3.046, "r2scan_gap_at_one_k_point_ev": 1.465}, "mean_of_all_stacks": {"electron_barrier_ev": 3.099, "hole_barrier_ev": 2.979, "percent_with_a_gap": 100.0}, "partly_crystallised": false, "strongest_bragg_peak_of_the_cations": 0.207, "mean_atom_of_the_channel_faces": {"bonds_to_insulator_anions": 2.062, "bonds_to_insulator_cations": 0.125, "bonds_along_the_face": 0.0, "share_with_under_four_bonds": 0.062}, "largest_force_left_ev_angstrom": 0.065, "quench_ps": 14.1, "structure_from_learned_potential": {"lattice_angstrom": [[11.782, 0.0, 0.0], [0.0, 11.782, 0.0], [0.0, 0.0, 30.748]], "sites_fractional": [["Ga", 0.9824, 0.9743, 0.4757], ["In", 0.2584, 0.256, 0.4789], ["Ga", 0.9842, 0.5068, 0.4805], ["In", 0.2567, 0.7467, 0.4894], ["Ga", 0.5469, 0.0391, 0.4746], ["In", 0.7642, 0.274, 0.4813], ["Ga", 0.4768, 0.4922, 0.4661], ["In", 0.7529, 0.761, 0.4808], ["As", 0.1101, 0.3765, 0.4351], ["As", 0.3889, 0.1262, 0.4325], ["As", 0.1241, 0.8672, 0.4347], ["As", 0.3715, 0.6346, 0.4283], ["As", 0.6207, 0.3797, 0.4297], ["As", 0.8899, 0.1312, 0.4347], ["As", 0.62, 0.8803, 0.4307], ["As", 0.8802, 0.6326, 0.431], ["Ga", 0.0029, 0.2504, 0.3845], ["In", 0.2517, 0.9994, 0.3846], ["Ga", 0.0019, 0.7505, 0.3841], ["In", 0.2429, 0.4951, 0.3831], ["Ga", 0.501, 0.2519, 0.3833], ["In", 0.7563, 0.0062, 0.3838], ["Ga", 0.5015, 0.7559, 0.3831], ["In", 0.7532, 0.5054, 0.3824], ["As", 0.1151, 0.125, 0.3353], ["As", 0.385, 0.375, 0.3353], ["As", 0.1151, 0.625, 0.3353], ["As", 0.385, 0.875, 0.3353], ["As", 0.6151, 0.125, 0.3353], ["As", 0.885, 0.375, 0.3353], ["As", 0.6151, 0.625, 0.3353], ["As", 0.885, 0.875, 0.3353], ["Ga", 0.0, 0.0, 0.2874], ["In", 0.25, 0.25, 0.2874], ["Ga", 0.0, 0.5, 0.2874], ["In", 0.25, 0.75, 0.2874], ["Ga", 0.5, 0.0, 0.2874], ["In", 0.75, 0.25, 0.2874], ["Ga", 0.5, 0.5, 0.2874], ["In", 0.75, 0.75, 0.2874], ["As", 0.1151, 0.375, 0.2395], ["As", 0.385, 0.125, 0.2395], ["As", 0.1151, 0.875, 0.2395], ["As", 0.385, 0.625, 0.2395], ["As", 0.6151, 0.375, 0.2395], ["As", 0.885, 0.125, 0.2395], ["As", 0.6151, 0.875, 0.2395], ["As", 0.885, 0.625, 0.2395], ["Ga", 0.0, 0.25, 0.1916], ["In", 0.25, 0.0, 0.1916], ["Ga", 0.0, 0.75, 0.1916], ["In", 0.25, 0.5, 0.1916], ["Ga", 0.5, 0.25, 0.1916], ["In", 0.75, 0.0, 0.1916], ["Ga", 0.5, 0.75, 0.1916], ["In", 0.75, 0.5, 0.1916], ["As", 0.1151, 0.125, 0.1437], ["As", 0.385, 0.375, 0.1437], ["As", 0.1151, 0.625, 0.1437], ["As", 0.385, 0.875, 0.1437], ["As", 0.6151, 0.125, 0.1437], ["As", 0.885, 0.375, 0.1437], ["As", 0.6151, 0.625, 0.1437], ["As", 0.885, 0.875, 0.1437], ["Ga", 0.9984, 0.0084, 0.0909], ["In", 0.255, 0.2428, 0.0947], ["Ga", 0.0009, 0.4971, 0.099], ["In", 0.2431, 0.7541, 0.0945], ["Ga", 0.5076, 0.994, 0.0985], ["In", 0.7588, 0.2432, 0.0927], ["Ga", 0.5017, 0.4932, 0.0979], ["In", 0.7617, 0.7422, 0.0986], ["As", 0.1291, 0.392, 0.0511], ["As", 0.3898, 0.1069, 0.0512], ["As", 0.102, 0.8709, 0.0431], ["As", 0.3875, 0.6194, 0.0529], ["As", 0.6105, 0.3672, 0.049], ["As", 0.8939, 0.1385, 0.0361], ["As", 0.6423, 0.8817, 0.0526], ["As", 0.8814, 0.6084, 0.0505], ["Ga", 0.0061, 0.3387, 0.9929], ["In", 0.2768, 0.9612, 0.0041], ["Ga", 0.0101, 0.7059, 0.9996], ["In", 0.2457, 0.527, 0.9982], ["Ga", 0.5121, 0.2205, 0.004], ["In", 0.7469, 0.0045, 0.9911], ["Ga", 0.5124, 0.7533, 0.0185], ["In", 0.7075, 0.5259, 0.0049], ["Si", 0.3844, 0.4335, 0.5442], ["O", 0.6913, 0.288, 0.8502], ["O", 0.9568, 0.5346, 0.7207], ["Hf", 0.5987, 0.788, 0.7175], ["O", 0.601, 0.1661, 0.7358], ["O", 0.6729, 0.9984, 0.7813], ["O", 0.3093, 0.9893, 0.5348], ["O", 0.385, 0.381, 0.494], ["O", 0.0892, 0.5822, 0.5988], ["O", 0.7986, 0.82, 0.6047], ["Hf", 0.4573, 0.882, 0.9257], ["O", 0.0646, 0.8218, 0.8437], ["Hf", 0.204, 0.3362, 0.6943], ["Hf", 0.2901, 0.7958, 0.6281], ["Si", 0.4222, 0.9189, 0.5438], ["O", 0.4242, 0.8592, 0.9902], ["Hf", 0.6699, 0.1235, 0.5634], ["O", 0.3728, 0.3322, 0.7063], ["O", 0.6124, 0.6177, 0.8876], ["O", 0.9009, 0.7074, 0.9575], ["Si", 0.954, 0.4084, 0.7414], ["O", 0.2795, 0.2958, 0.6349], ["O", 0.6161, 0.1247, 0.973], ["O", 0.0084, 0.7728, 0.5676], ["O", 0.8107, 0.0438, 0.5501], ["O", 0.8406, 0.0765, 0.6979], ["O", 0.41, 0.9475, 0.8652], ["O", 0.199, 0.5138, 0.7106], ["O", 0.7412, 0.281, 0.5519], ["O", 0.5045, 0.4618, 0.655], ["O", 0.0107, 0.3668, 0.562], ["O", 0.0958, 0.0441, 0.8968], ["O", 0.8062, 0.4595, 0.6378], ["O", 0.838, 0.5724, 0.5677], ["Hf", 0.8359, 0.0184, 0.7625], ["Hf", 0.9648, 0.1637, 0.9128], ["O", 0.4588, 0.5505, 0.5297], ["O", 0.987, 0.3223, 0.876], ["O", 0.9762, 0.464, 0.954], ["O", 0.6095, 0.6349, 0.6149], ["O", 0.9344, 0.1374, 0.8502], ["O", 0.601, 0.5203, 0.8099], ["O", 0.0339, 0.7313, 0.7528], ["O", 0.736, 0.7405, 0.6807], ["O", 0.1767, 0.7077, 0.6712], ["O", 0.8878, 0.3284, 0.7065], ["Hf", 0.6374, 0.4387, 0.8882], ["O", 0.8762, 0.2567, 0.6285], ["O", 0.5932, 0.6631, 0.9765], ["O", 0.8224, 0.0185, 0.9243], ["Hf", 0.6246, 0.1218, 0.6708], ["Hf", 0.7541, 0.8924, 0.8795], ["O", 0.4327, 0.7187, 0.9189], ["Hf", 0.8728, 0.5837, 0.9161], ["O", 0.3122, 0.9845, 0.9381], ["O", 0.8801, 0.872, 0.5006], ["O", 0.3125, 0.0329, 0.7364], ["Hf", 0.7949, 0.9182, 0.6616], ["Hf", 0.1685, 0.1071, 0.7585], ["O", 0.6241, 0.9037, 0.9269], ["Hf", 0.6336, 0.1758, 0.7999], ["O", 0.2241, 0.7258, 0.5573], ["Hf", 0.4515, 0.306, 0.6393], ["Hf", 0.1559, 0.3299, 0.5872], ["O", 0.0127, 0.0384, 0.7725], ["O", 0.1928, 0.0445, 0.8204], ["O", 0.4248, 0.8041, 0.5126], ["Si", 0.8057, 0.3376, 0.6632], ["O", 0.9259, 0.6685, 0.662], ["Hf", 0.4311, 0.1971, 0.7407], ["Hf", 0.027, 0.986, 0.8374], ["O", 0.8941, 0.4068, 0.788], ["O", 0.3749, 0.4823, 0.787], ["O", 0.7878, 0.4997, 0.861], ["O", 0.0787, 0.6065, 0.5111], ["O", 0.3693, 0.8594, 0.6814], ["Hf", 0.79, 0.6513, 0.6194], ["O", 0.6945, 0.7137, 0.7623], ["Hf", 0.2188, 0.4243, 0.7923], ["Hf", 0.8594, 0.2984, 0.8338], ["O", 0.5701, 0.2952, 0.9197], ["O", 0.0457, 0.0008, 0.5324], ["O", 0.1566, 0.5877, 0.7961], ["Hf", 0.9761, 0.1377, 0.6556], ["O", 0.7405, 0.4896, 0.9414], ["O", 0.6322, 0.817, 0.8402], ["O", 0.0827, 0.3615, 0.7509], ["Hf", 0.9085, 0.9131, 0.5659], ["O", 0.8685, 0.652, 0.797], ["O", 0.6371, 0.9417, 0.6914], ["Si", 0.4919, 0.4355, 0.8075], ["O", 0.8638, 0.4206, 0.5012], ["Hf", 0.3898, 0.349, 0.9183], ["O", 0.455, 0.3599, 0.5772], ["Hf", 0.7095, 0.6511, 0.8275], ["O", 0.7134, 0.0378, 0.6242], ["Si", 0.3527, 0.8988, 0.7309], ["O", 0.2007, 0.3995, 0.8527], ["O", 0.6382, 0.1488, 0.4965], ["O", 0.399, 0.6462, 0.6182], ["O", 0.3957, 0.288, 0.9767], ["Si", 0.0932, 0.6699, 0.5582], ["O", 0.2098, 0.9342, 0.6134], ["O", 0.8611, 0.8717, 0.7263], ["Hf", 0.0976, 0.4247, 0.9049], ["O", 0.2579, 0.2495, 0.7684], ["Hf", 0.5099, 0.6961, 0.5604], ["O", 0.8034, 0.1839, 0.7863], ["O", 0.0889, 0.3964, 0.65], ["O", 0.4356, 0.8495, 0.5902], ["O", 0.522, 0.3154, 0.7836], ["Hf", 0.5326, 0.9484, 0.8161], ["O", 0.8158, 0.2429, 0.9221], ["O", 0.4729, 0.4089, 0.8593], ["O", 0.2644, 0.817, 0.7556], ["O", 0.5337, 0.9971, 0.5356], ["O", 0.64, 0.0598, 0.8592], ["O", 0.0743, 0.262, 0.9476], ["O", 0.2488, 0.4431, 0.9378], ["Hf", 0.1852, 0.6779, 0.738], ["O", 0.4927, 0.4961, 0.9359], ["O", 0.9455, 0.984, 0.6297], ["O", 0.5625, 0.1869, 0.6114], ["O", 0.2551, 0.4477, 0.5585], ["O", 0.325, 0.2088, 0.8897], ["Hf", 0.6728, 0.1648, 0.9116], ["O", 0.8144, 0.7293, 0.8776], ["O", 0.4736, 0.876, 0.7578], ["O", 0.4696, 0.1018, 0.7996], ["Hf", 0.174, 0.0507, 0.5682], ["O", 0.216, 0.2104, 0.5421], ["O", 0.1453, 0.6582, 0.9812], ["Hf", 0.067, 0.5675, 0.6609], ["Hf", 0.022, 0.6738, 0.823], ["O", 0.0214, 0.5702, 0.8779], ["Si", 0.5292, 0.6267, 0.9298], ["O", 0.1101, 0.1743, 0.7001], ["O", 0.0947, 0.1634, 0.6093], ["Hf", 0.8654, 0.7006, 0.7299], ["O", 0.651, 0.7232, 0.5327], ["O", 0.6839, 0.2853, 0.6724], ["O", 0.8587, 0.936, 0.8278], ["Hf", 0.2709, 0.0588, 0.881], ["Hf", 0.8538, 0.403, 0.5696], ["O", 0.5084, 0.6642, 0.6934], ["Si", 0.5029, 0.5945, 0.6481], ["O", 0.455, 0.1493, 0.6782]]}, "structure_after_r2scan": {"lattice_angstrom": [[11.782, 0.0, 0.0], [0.0, 11.782, 0.0], [0.0, 0.0, 30.748]], "sites_fractional": [["Ga", 0.9782, 0.9733, 0.4746], ["In", 0.2565, 0.2523, 0.4781], ["Ga", 0.9823, 0.5014, 0.4798], ["In", 0.2481, 0.742, 0.4889], ["Ga", 0.5426, 0.0343, 0.473], ["In", 0.7591, 0.2691, 0.4797], ["Ga", 0.4734, 0.4914, 0.4653], ["In", 0.7523, 0.7548, 0.4799], ["As", 0.108, 0.3727, 0.4347], ["As", 0.3871, 0.1245, 0.4313], ["As", 0.1206, 0.8653, 0.4342], ["As", 0.3693, 0.6352, 0.4281], ["As", 0.6165, 0.3782, 0.4292], ["As", 0.8881, 0.1301, 0.4336], ["As", 0.6178, 0.8759, 0.4302], ["As", 0.8809, 0.6298, 0.4302], ["Ga", 0.0012, 0.2491, 0.3838], ["In", 0.2493, 0.9971, 0.3846], ["Ga", 0.0005, 0.7496, 0.3836], ["In", 0.2418, 0.4935, 0.3836], ["Ga", 0.499, 0.2508, 0.3828], ["In", 0.754, 0.0036, 0.384], ["Ga", 0.5002, 0.7541, 0.3826], ["In", 0.7513, 0.5034, 0.3825], ["As", 0.1151, 0.125, 0.3353], ["As", 0.385, 0.375, 0.3353], ["As", 0.1151, 0.625, 0.3353], ["As", 0.385, 0.875, 0.3353], ["As", 0.6151, 0.125, 0.3353], ["As", 0.885, 0.375, 0.3353], ["As", 0.6151, 0.625, 0.3353], ["As", 0.885, 0.875, 0.3353], ["Ga", 0.0, 0.0, 0.2874], ["In", 0.25, 0.25, 0.2874], ["Ga", 0.0, 0.5, 0.2874], ["In", 0.25, 0.75, 0.2874], ["Ga", 0.5, 0.0, 0.2874], ["In", 0.75, 0.25, 0.2874], ["Ga", 0.5, 0.5, 0.2874], ["In", 0.75, 0.75, 0.2874], ["As", 0.1151, 0.375, 0.2395], ["As", 0.385, 0.125, 0.2395], ["As", 0.1151, 0.875, 0.2395], ["As", 0.385, 0.625, 0.2395], ["As", 0.6151, 0.375, 0.2395], ["As", 0.885, 0.125, 0.2395], ["As", 0.6151, 0.875, 0.2395], ["As", 0.885, 0.625, 0.2395], ["Ga", 0.0, 0.25, 0.1916], ["In", 0.25, 0.0, 0.1916], ["Ga", 0.0, 0.75, 0.1916], ["In", 0.25, 0.5, 0.1916], ["Ga", 0.5, 0.25, 0.1916], ["In", 0.75, 0.0, 0.1916], ["Ga", 0.5, 0.75, 0.1916], ["In", 0.75, 0.5, 0.1916], ["As", 0.1151, 0.125, 0.1437], ["As", 0.385, 0.375, 0.1437], ["As", 0.1151, 0.625, 0.1437], ["As", 0.385, 0.875, 0.1437], ["As", 0.6151, 0.125, 0.1437], ["As", 0.885, 0.375, 0.1437], ["As", 0.6151, 0.625, 0.1437], ["As", 0.885, 0.875, 0.1437], ["Ga", 0.9982, 0.0052, 0.0915], ["In", 0.2533, 0.2447, 0.0942], ["Ga", 0.9988, 0.4993, 0.0975], ["In", 0.243, 0.7543, 0.0943], ["Ga", 0.5062, 0.9944, 0.0981], ["In", 0.759, 0.2441, 0.0925], ["Ga", 0.5021, 0.4927, 0.0972], ["In", 0.7602, 0.7435, 0.0973], ["As", 0.1356, 0.4014, 0.0495], ["As", 0.3869, 0.1067, 0.0507], ["As", 0.1006, 0.8676, 0.0421], ["As", 0.3893, 0.622, 0.0517], ["As", 0.609, 0.3661, 0.048], ["As", 0.9006, 0.1398, 0.0378], ["As", 0.6379, 0.8826, 0.0512], ["As", 0.8794, 0.6095, 0.0476], ["Ga", 0.0152, 0.3584, 0.99], ["In", 0.2728, 0.9634, 0.0028], ["Ga", 0.0093, 0.7039, 0.9951], ["In", 0.2527, 0.538, 0.9935], ["Ga", 0.509, 0.2196, 0.0031], ["In", 0.749, 0.0139, 0.9958], ["Ga", 0.51, 0.7572, 0.0148], ["In", 0.7022, 0.5268, 0.003], ["Si", 0.378, 0.432, 0.5425], ["O", 0.6913, 0.2806, 0.8523], ["O", 0.947, 0.5315, 0.7158], ["Hf", 0.5924, 0.7855, 0.7155], ["O", 0.5948, 0.1666, 0.7344], ["O", 0.6632, 0.9984, 0.7801], ["O", 0.3024, 0.9921, 0.5336], ["O", 0.3791, 0.3806, 0.492], ["O", 0.0768, 0.5782, 0.5964], ["O", 0.7904, 0.8205, 0.6017], ["Hf", 0.4247, 0.8614, 0.9204], ["O", 0.0567, 0.8307, 0.8389], ["Hf", 0.2005, 0.3317, 0.6925], ["Hf", 0.2819, 0.7943, 0.6261], ["Si", 0.4138, 0.9192, 0.5424], ["O", 0.4123, 0.8543, 0.9866], ["Hf", 0.6624, 0.1211, 0.5615], ["O", 0.3709, 0.33, 0.7034], ["O", 0.6022, 0.6108, 0.8848], ["O", 0.8986, 0.7118, 0.9537], ["Si", 0.9415, 0.4062, 0.737], ["O", 0.2739, 0.2932, 0.6329], ["O", 0.6116, 0.1214, 0.9739], ["O", 0.9974, 0.7697, 0.5646], ["O", 0.8044, 0.0437, 0.5472], ["O", 0.8283, 0.0771, 0.6957], ["O", 0.3872, 0.9388, 0.8603], ["O", 0.195, 0.5068, 0.712], ["O", 0.7324, 0.2797, 0.5494], ["O", 0.4973, 0.4617, 0.6512], ["O", 0.0043, 0.3682, 0.5596], ["O", 0.0851, 0.0541, 0.8953], ["O", 0.7959, 0.4603, 0.635], ["O", 0.8296, 0.5711, 0.5641], ["Hf", 0.8246, 0.0201, 0.7608], ["Hf", 0.9775, 0.1921, 0.9079], ["O", 0.4521, 0.5493, 0.5283], ["O", 0.969, 0.347, 0.8763], ["O", 0.9773, 0.4779, 0.9521], ["O", 0.6024, 0.6357, 0.6124], ["O", 0.9381, 0.1583, 0.846], ["O", 0.5904, 0.5209, 0.8043], ["O", 0.029, 0.7278, 0.748], ["O", 0.729, 0.7412, 0.6774], ["O", 0.1729, 0.6995, 0.6686], ["O", 0.8798, 0.3239, 0.7014], ["Hf", 0.6352, 0.4321, 0.8893], ["O", 0.864, 0.2573, 0.6243], ["O", 0.5881, 0.6635, 0.9733], ["O", 0.7749, 0.9945, 0.927], ["Hf", 0.6178, 0.1185, 0.6696], ["Hf", 0.7343, 0.8846, 0.8779], ["O", 0.4107, 0.6946, 0.9185], ["Hf", 0.8681, 0.588, 0.9131], ["O", 0.293, 0.9799, 0.9352], ["O", 0.8745, 0.872, 0.4983], ["O", 0.3018, 0.0298, 0.7345], ["Hf", 0.7875, 0.9167, 0.6594], ["Hf", 0.1581, 0.1055, 0.7559], ["O", 0.5846, 0.8766, 0.9141], ["Hf", 0.6259, 0.173, 0.7999], ["O", 0.2148, 0.7244, 0.5572], ["Hf", 0.4474, 0.3034, 0.6375], ["Hf", 0.1489, 0.3307, 0.586], ["O", 0.0014, 0.0376, 0.7704], ["O", 0.1808, 0.0546, 0.8186], ["O", 0.415, 0.8044, 0.511], ["Si", 0.7936, 0.3375, 0.6594], ["O", 0.9192, 0.6693, 0.6582], ["Hf", 0.4252, 0.1948, 0.7389], ["Hf", 0.0141, 0.9948, 0.836], ["O", 0.8713, 0.4116, 0.7813], ["O", 0.3654, 0.4756, 0.7869], ["O", 0.7801, 0.4934, 0.8576], ["O", 0.0762, 0.6063, 0.5088], ["O", 0.3592, 0.8587, 0.6793], ["Hf", 0.7827, 0.6511, 0.6161], ["O", 0.6896, 0.7023, 0.7572], ["Hf", 0.2067, 0.4248, 0.7881], ["Hf", 0.8506, 0.3102, 0.8301], ["O", 0.5682, 0.2864, 0.9195], ["O", 0.0408, 0.0003, 0.5313], ["O", 0.1512, 0.5903, 0.7944], ["Hf", 0.9652, 0.1407, 0.6537], ["O", 0.7417, 0.4876, 0.9399], ["O", 0.6245, 0.8091, 0.8315], ["O", 0.0673, 0.3585, 0.7492], ["Hf", 0.9013, 0.9136, 0.5642], ["O", 0.8634, 0.656, 0.7947], ["O", 0.6306, 0.9395, 0.6896], ["Si", 0.4848, 0.4332, 0.8067], ["O", 0.8587, 0.4164, 0.4985], ["Hf", 0.3898, 0.3441, 0.9178], ["O", 0.4473, 0.3551, 0.5748], ["Hf", 0.7, 0.6457, 0.8233], ["O", 0.7058, 0.0352, 0.622], ["Si", 0.3456, 0.8973, 0.7291], ["O", 0.1814, 0.3925, 0.8478], ["O", 0.632, 0.146, 0.494], ["O", 0.392, 0.6453, 0.615], ["O", 0.39, 0.2853, 0.9761], ["Si", 0.0844, 0.6679, 0.5567], ["O", 0.1997, 0.9318, 0.6116], ["O", 0.8518, 0.871, 0.7249], ["Hf", 0.1, 0.4426, 0.9016], ["O", 0.2467, 0.2508, 0.7621], ["Hf", 0.5027, 0.6963, 0.5583], ["O", 0.7935, 0.1848, 0.7847], ["O", 0.085, 0.3954, 0.6485], ["O", 0.4266, 0.8502, 0.5886], ["O", 0.5148, 0.3111, 0.7842], ["Hf", 0.5209, 0.9452, 0.8154], ["O", 0.8218, 0.2161, 0.9281], ["O", 0.4721, 0.4084, 0.859], ["O", 0.2582, 0.8145, 0.7539], ["O", 0.5277, 0.994, 0.5338], ["O", 0.6255, 0.0559, 0.8583], ["O", 0.0866, 0.2864, 0.9432], ["O", 0.255, 0.4535, 0.9322], ["Hf", 0.1821, 0.6751, 0.7358], ["O", 0.4991, 0.4863, 0.9373], ["O", 0.9372, 0.9852, 0.6279], ["O", 0.5548, 0.1819, 0.6094], ["O", 0.2486, 0.4474, 0.5566], ["O", 0.3227, 0.2066, 0.888], ["Hf", 0.6723, 0.1527, 0.9124], ["O", 0.8007, 0.7246, 0.8753], ["O", 0.4671, 0.8752, 0.7552], ["O", 0.4609, 0.0977, 0.7968], ["Hf", 0.1669, 0.0516, 0.5676], ["O", 0.2097, 0.2105, 0.541], ["O", 0.1427, 0.6583, 0.9734], ["Hf", 0.0585, 0.5663, 0.6588], ["Hf", 0.0171, 0.6813, 0.8191], ["O", 0.0167, 0.5823, 0.8747], ["Si", 0.5221, 0.6195, 0.9279], ["O", 0.0998, 0.1717, 0.6974], ["O", 0.0842, 0.165, 0.6074], ["Hf", 0.8577, 0.6994, 0.727], ["O", 0.643, 0.7195, 0.5298], ["O", 0.6715, 0.2861, 0.6687], ["O", 0.847, 0.9474, 0.8296], ["Hf", 0.2613, 0.0595, 0.8785], ["Hf", 0.8462, 0.4013, 0.567], ["O", 0.5007, 0.6647, 0.6903], ["Si", 0.4957, 0.5945, 0.6452], ["O", 0.4483, 0.1442, 0.6767]]}, "definitions": "The barrier for holes is the channel's valence edge less the insulator's, and that for electrons is the insulator's conduction edge less the channel's. By our own rule, the glass's valence edge passes over one filled level for every 20 anions, which in oxides usually puts it 0.2 to 0.7 eV under the highest, and with nitrogen can put it further. Its conduction edge passes over up to as many empty levels that are spread over fewer than ten atoms.", "run_times": ["r²SCAN and HSE06 on the channel's crystal in our DFT code (8 atoms): 279 s on 16 vCPUs (AMD EPYC).", "melt, quench and vibrations of the glass with PET-MAD, 6 runs (105 atoms): 2,193 to 2,435 s each on 4 vCPUs (AMD EPYC).", "r²SCAN relaxation of the glass in our DFT code, 6 runs (105 atoms): 224 to 977 s each on 16 vCPUs (AMD EPYC, Intel Xeon).", "levels of the glass in our DFT code, once with HSE06 and twice with dielectric-dependent PBE0, 6 runs (105 atoms): 405 to 776 s each on 16 vCPUs (AMD EPYC, Intel Xeon).", "melt and quench of the insulator on the channel with PET-MAD, 10 runs (235 atoms): 498 to 1,116 s each on 16 vCPUs (AMD EPYC, Intel Xeon).", "r²SCAN relaxation of the stack in our DFT code, 10 runs (235 atoms): 388 to 716 s each on 16 vCPUs (Intel Xeon)."]}